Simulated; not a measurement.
{"material": "V(110) on MgO(001) (rock salt structure)", "family": "metal films on oxides and halides", "design": {"metal": "V(110)", "substrate": "MgO(001)"}, "interface": "V(110) on MgO(001) (rock salt structure)", "metal_structure": "bcc", "model": "A clean film on a clean face, at 0 K. It is strained to a common cell with at least six of its atoms to a layer, and never to a smaller one or a multiple of that, even where the two lattices match, so it usually meets the face at many different sites. The work of adhesion is the work to part them, or twice the metal's surface energy if that is less. The contact angle follows from it by the Young–Dupré equation.", "method": "r²SCAN+rVV10 with PAW at 450 eV, in the DFT code. The learned potential PET-MAD searched for the face's reconstruction and the film's placing, and DFT relaxed the lowest that it found, with the ceramic's lower half held and the film's outer layers rigid. There is no dipole correction. Each material's crystal and surface energy, and an insulator's band edges, were calculated once beforehand, and aren't among this design's timed runs.", "check_against_measurements": {"summary": "The work of adhesion was compared with published wetting, mostly read at second hand (Harding 1970, Ogino 1973, Li 1992, Gladkikh 2015, and others). Nearly all is of liquid drops, whose works were divided by 0.78, the median ratio of the liquids' measured tensions to the calculated surface energies. On 46 pairs, changes were 0.73 J/m² off, against 0.84 for predicting none, but changes of substrate alone were no better than predicting none, and Fe, Co and Ni on silica came out about 1 J/m² too low. So the least change is supported only for a change of metal. A single contact angle, fitted to all pairs, does better, at 0.60. Pairs that reacted in the laboratory were left out, though some are allowed here, such as Ti on MgO. The angle was not scored, and the height and the barrier are unchecked. Three pairs that were found later, on Y₂O₃ and BaTiO₃, were missed by 0.4 to 0.6 J/m², and leave those figures nearly as they are. Only 16 of the listed crystals were compared, so the rest are unchecked, as are films of Sb, Bi and compounds.", "properties": {"work of adhesion": {"bar": "missed, with an error in a change of 0.73 J/m² where at most 0.45 was allowed, and 73% of signs right where 80% were needed", "least_change_taken_as_resolved": "0.8 J/m²"}}, "failed": {"a work of adhesion's change between two substrates": "an error in a change of 0.68 J/m², against a bar of 0.45 and 0.60 for predicting no change"}}, "work_of_adhesion_J_per_m2": 1.14, "work_to_part_J_per_m2": 1.14, "work_to_part_before_sides_relax_J_per_m2": 2.15, "work_to_part_by_PET_MAD_J_per_m2": 0.95, "given_back_as_sides_relax_J_per_m2": {"film": 0.82, "ceramic": 0.18}, "contact_angle_degrees": 128, "metal_surface_energy_J_per_m2": 2.92, "ceramic_surface_energy_mean_of_both_faces_J_per_m2": 1.26, "first_layer_above_highest_ceramic_atom_angstrom": 2.32, "first_layer_to_nearest_ceramic_atom": {"V–O": {"least_angstrom": 2.16, "mean_angstrom": 2.69, "film_atoms": 7, "film_atoms_near_the_least": 4, "near_means_within_angstrom": 0.35}, "V–Mg": {"least_angstrom": 2.77, "mean_angstrom": 2.87, "film_atoms": 7, "film_atoms_near_the_least": 7, "near_means_within_angstrom": 0.35}}, "in_the_top_angstrom_of_a_cell_of_the_bare_face": "1 O and 1 Mg", "area_angstrom2": 44.0, "film_principal_strains": [0.007, -0.0031], "angle_as_laid_between_film_shortest_in_plane_bond_and_face_shortest_repeat_degrees": 9.5, "k_mesh": [6, 3, 1], "electron_barrier_with_HSE06_edges_eV": 2.43, "ceramic_HSE06_gap_on_its_mesh_eV": 6.61, "barrier_range_over_the_middle_atoms_eV": 0.52, "barrier_definition": "The bulk's HSE06 conduction edge, lined up on the electrostatic potential at the slab's middle atoms, less the slab's r²SCAN+rVV10 Fermi level. The range is the span of those atoms' line-ups. That span is between single sites of a thin, relaxed slab, and isn't the mean's error. In 173 test designs the innermost atoms alone moved the mean by at most about 0.25 eV.", "bulk_HSE06_and_r2SCAN_edges_seconds_on_16_CPUs": 3, "structure_relaxed_by_PET_MAD": {"cell_angstrom": [[2.966, 2.966, 0.0], [-8.899, 5.933, 0.0], [0.0, 0.0, 26.229]], "elements": ["O", "O", "O", "O", "O", "Mg", "Mg", "Mg", "Mg", "Mg", "O", "O", "O", "O", "O", "Mg", "Mg", "Mg", "Mg", "Mg", "O", "O", "O", "O", "O", "Mg", "Mg", "Mg", "Mg", "Mg", "O", "O", "O", "O", "O", "Mg", "Mg", "Mg", "Mg", "Mg", "V", "V", "V", "V", "V", "V", "V", "V", "V", "V", "V", "V", "V", "V", "V", "V", "V", "V", "V", "V", "V", "V", "V", "V", "V", "V", "V", "V"], "positions_angstrom": [[-4.45, 7.416, 5.5], [-1.483, 4.45, 5.5], [-4.45, 4.45, 5.5], [1.483, 1.483, 5.5], [-1.483, 1.483, 5.5], [-5.933, 5.933, 5.54], [-2.966, 2.966, 5.54], [-2.966, 5.933, 5.54], [2.966, 2.966, 5.54], [0.0, 2.966, 5.54], [-5.933, 5.933, 7.622], [-2.966, 2.966, 7.622], [-2.966, 5.933, 7.622], [0.0, 0.0, 7.622], [0.0, 2.966, 7.622], [-4.45, 7.416, 7.622], [-1.483, 4.45, 7.622], [-4.45, 4.45, 7.622], [1.483, 1.483, 7.622], [-1.483, 1.483, 7.622], [-4.437, 7.405, 9.748], [-1.483, 4.451, 9.721], [-4.448, 4.449, 9.722], [1.485, 1.483, 9.757], [-1.494, 1.495, 9.746], [-5.946, 5.947, 9.728], [-2.96, 2.96, 9.694], [-2.971, 5.938, 9.696], [0.001, -0.0, 9.752], [0.015, 2.952, 9.73], [-5.859, 5.864, 11.922], [-2.976, 2.98, 11.814], [-2.947, 5.918, 11.815], [2.97, 2.966, 11.786], [-0.063, 3.033, 11.915], [-4.439, 7.407, 11.847], [-1.513, 4.482, 11.789], [-4.411, 4.415, 11.79], [1.482, 1.484, 12.05], [-1.49, 1.491, 11.847], [-6.909, 9.879, 14.608], [-6.304, 12.239, 14.035], [-8.982, 11.945, 14.0], [-8.81, 14.742, 14.002], [-11.489, 14.461, 14.027], [-10.881, 16.819, 14.604], [-4.442, 10.382, 14.938], [-5.925, 8.899, 16.655], [-5.591, 11.529, 16.592], [-8.104, 11.073, 16.369], [-7.642, 13.576, 16.225], [-10.149, 13.118, 16.225], [-9.687, 15.625, 16.367], [-12.195, 15.168, 16.59], [-6.987, 9.958, 18.625], [-6.563, 12.501, 18.625], [-9.106, 12.077, 18.625], [-8.682, 14.62, 18.625], [-11.225, 14.196, 18.625], [-10.801, 16.739, 18.625], [-4.444, 10.382, 18.625], [-5.928, 8.899, 20.729], [-5.504, 11.441, 20.729], [-8.046, 11.018, 20.729], [-7.623, 13.56, 20.729], [-10.165, 13.136, 20.729], [-9.742, 15.679, 20.729], [-12.284, 15.255, 20.729]]}, "structure_relaxed_by_DFT": {"cell_angstrom": [[2.966, 2.966, 0.0], [-8.899, 5.933, 0.0], [0.0, 0.0, 26.229]], "elements": ["O", "O", "O", "O", "O", "Mg", "Mg", "Mg", "Mg", "Mg", "O", "O", "O", "O", "O", "Mg", "Mg", "Mg", "Mg", "Mg", "O", "O", "O", "O", "O", "Mg", "Mg", "Mg", "Mg", "Mg", "O", "O", "O", "O", "O", "Mg", "Mg", "Mg", "Mg", "Mg", "V", "V", "V", "V", "V", "V", "V", "V", "V", "V", "V", "V", "V", "V", "V", "V", "V", "V", "V", "V", "V", "V", "V", "V", "V", "V", "V", "V"], "positions_angstrom": [[-4.45, 7.416, 5.5], [-1.483, 4.45, 5.5], [-4.45, 4.45, 5.5], [1.483, 1.483, 5.5], [-1.483, 1.483, 5.5], [-5.933, 5.933, 5.54], [-2.966, 2.966, 5.54], [-2.966, 5.933, 5.54], [2.966, 2.966, 5.54], [0.0, 2.966, 5.54], [-5.933, 5.933, 7.622], [-2.966, 2.966, 7.622], [-2.966, 5.933, 7.622], [0.0, 0.0, 7.622], [0.0, 2.966, 7.622], [-4.45, 7.416, 7.622], [-1.483, 4.45, 7.622], [-4.45, 4.45, 7.622], [1.483, 1.483, 7.622], [-1.483, 1.483, 7.622], [-4.434, 7.401, 9.739], [-1.486, 4.452, 9.716], [-4.447, 4.447, 9.716], [1.483, 1.483, 9.74], [-1.498, 1.498, 9.739], [-5.946, 5.946, 9.727], [-2.959, 2.959, 9.693], [-2.974, 5.94, 9.693], [0.0, -0.0, 9.729], [0.013, 2.954, 9.727], [-5.857, 5.857, 11.921], [-2.984, 2.983, 11.825], [-2.95, 5.916, 11.824], [2.967, 2.966, 11.728], [-0.076, 3.042, 11.92], [-4.462, 7.428, 11.844], [-1.514, 4.48, 11.762], [-4.42, 4.419, 11.762], [1.483, 1.483, 12.0], [-1.47, 1.47, 11.843], [-6.916, 9.893, 14.658], [-6.321, 12.256, 14.032], [-9.012, 11.978, 14.002], [-8.784, 14.717, 14.004], [-11.475, 14.444, 14.032], [-10.872, 16.812, 14.659], [-4.444, 10.387, 14.88], [-5.928, 8.902, 16.611], [-5.611, 11.551, 16.533], [-8.12, 11.091, 16.351], [-7.654, 13.589, 16.214], [-10.139, 13.108, 16.213], [-9.672, 15.608, 16.351], [-12.179, 15.151, 16.533], [-6.988, 9.959, 18.508], [-6.564, 12.502, 18.508], [-9.107, 12.078, 18.508], [-8.683, 14.621, 18.508], [-11.226, 14.197, 18.508], [-10.802, 16.74, 18.508], [-4.446, 10.383, 18.508], [-5.929, 8.9, 20.612], [-5.505, 11.442, 20.612], [-8.048, 11.018, 20.612], [-7.624, 13.561, 20.612], [-10.166, 13.137, 20.612], [-9.743, 15.68, 20.612], [-12.286, 15.256, 20.612]]}, "run_times": ["search of a film's placings with PET-MAD (68 atoms): 33 s on 16 vCPUs (Intel Xeon).", "r²SCAN+rVV10 relaxation of a slab, 5 runs (28 to 68 atoms): 21 to 330 s each on 16 vCPUs (AMD EPYC).", "r²SCAN+rVV10 levels of a slab (68 atoms): 83 s on 16 vCPUs (Intel Xeon)."]}